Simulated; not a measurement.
{"formula": "Ta2RuB2", "space_group": "P4/mbm", "property": "electric field gradients and quadrupole couplings", "method": {"name": "r²SCAN", "program": "dft", "known_error": "In our tests on 74 crystals, 83 quadrupole couplings of various elements lay typically 10% from the measured ones, and within 25% four times in five, though small ones can be far off."}, "notes": ["The gradients are for atoms at rest. Vzz is the tensor's principal value of largest size. A coupling is the size of eQVzz/h, for the isotope's tabulated quadrupole moment Q (Stone, IAEA, INDC(NDS)-0833, 2021).", "Spin–orbit coupling is left out, which can move the gradients at and beside Ta. In our tests it moved some heavy elements' by next to nothing, and Bi's in Bi₂Se₃ by over half."], "caution": "Some of these results are doubtful; see the notes after them.", "structure": {"cell": {"a": 5.833, "c": 3.459}, "sites": [["Ta", "4g", 0.1763, 0.6763, 0], ["Ru", "2b", 0, 0, 0.5], ["B", "4h", 0.3852, 0.8852, 0.5]], "relaxed_in": "r²SCAN", "starting_structure": "a calculated one from the Open Quantum Materials Database"}, "values": {"sites": {"Ta": {"Vzz_1e21_V_per_m2": 8.24, "asymmetry": 0.11, "isotope": "181Ta", "quadrupole_coupling_size_MHz": 631, "highest_NQR_line_MHz": 135}, "Ru": {"Vzz_1e21_V_per_m2": -1.88, "asymmetry": 0.0, "isotope": "101Ru", "quadrupole_coupling_size_MHz": 20.9, "highest_NQR_line_MHz": 6.28}, "B": {"Vzz_1e21_V_per_m2": -0.23, "asymmetry": 0.77, "Vzz_axis": "along c", "isotope": "11B", "quadrupole_coupling_size_MHz": 0.224, "highest_NQR_line_MHz": 0.122}}}, "ground_state": {"method": "r²SCAN", "program": "dft", "energy_above_hull_meV_per_atom": 38, "magnetic_order": "none"}, "notes_on_the_results": {"notes": ["By Löwdin's projections, B's p orbital along the axis of Vzz holds 0.96 electrons, and the two across it 0.90 each on average. These counts move charge from anions to cations, so they compare only between sites with like neighbours, and to about 0.03 electron. In our tests an imbalance of under 0.2 electron followed the gradient poorly.", "At Ta and Ru, a coarser mesh of k-points may change the gradient by up to a quarter, or by 0.04 × 10²¹ V/m² where it is small.", "The remaining notes are on the crystal's structure and ground state.", "Another structure of this formula, one built by analogy with a form of Ta₂OsB₂, in space group P4/mnc, lies 8 meV per atom below the crystal."]}, "run_times": {"this_property": ["r²SCAN single point with electric field gradients (10 atoms, 3,200 k-points): 19 s on 16 vCPUs (Intel Xeon).", "r²SCAN single point with electric field gradients (10 atoms, 1,536 k-points): 35 s on 4 vCPUs (Intel Xeon).", "r²SCAN single point (10 atoms, 720 k-points): 25 s on 4 vCPUs (Intel Xeon).", "Together these used 9.1 vCPU-minutes."]}}